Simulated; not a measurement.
{"formula": "Hf5Ga2C3", "space_group": "R-3m", "property": "phonon spectrum", "method": {"name": "harmonic phonons by finite displacements in r²SCAN", "program": "The DFT code for the forces and phonopy 4.13 for the interpolation, with our own scripts for the force constants and sums", "known_error": "In our tests on crystals that r²SCAN makes metals without moments, the entropy at 298 K was typically 2% from the measured one and at worst 13% too low (13 crystals), the highest optical frequency at Γ, without any longitudinal shift, typically 4% and at worst 14% (14), and the zone's boundary wasn't tested."}, "notes": ["The force constants are from frozen waves at 8 distinct wavevectors, on a superlattice that is at least 13 Å across.", "The electrons are smeared by 0.15 eV, which weakens any anomaly that comes from the Fermi surface.", "The sums over the modes are given whether or not the crystal survives to each temperature, and leave out anharmonicity, thermal expansion and the electrons' part.", "The k-points can move a metal's low modes far: in our tests a denser mesh raised one by half in one metal, and made a large imaginary one real in another.", "An instability that the Fermi surface causes between the calculated wavevectors could be missed, as could a weak one to a uniform strain.", "The Debye temperature is that of a Debye spectrum with the same mean frequency, and can lie far from the usual one, which rests on the sound waves.", "The dispersion's lines are in the reciprocal axes of the conventional cell, and run from Γ up to the wave that doubles the primitive cell. A point with * is interpolated, which is least sure for the lowest branches, and can make a real mode imaginary.", "Wavevectors q are in the reciprocal axes of the conventional cell.", "The values leave out spin–orbit coupling."], "values": {"has_imaginary_modes": false, "highest_frequency_cm-1": 665, "optical_frequencies_at_gamma_cm-1": [49, 49, 75, 82, 82, 108, 108, 109, 109, 125, 133, 133, 142, 142, 172, 189, 227, 228, 493, 540, 572, 572, 585, 585, 587, 587, 623], "frequencies_at_zone_boundary_cm-1": {"q = (0, 0, 3/2)": [29, 29, 33, 33, 45, 51, 89, 89, 101, 101, 113, 113, 133, 133, 134, 142, 142, 164, 200, 215, 235, 497, 539, 572, 572, 585, 585, 588, 588, 622], "q = (0, 1/2, 1)": [57, 58, 76, 79, 134, 135, 136, 141, 142, 144, 145, 149, 154, 154, 171, 171, 186, 187, 200, 219, 221, 533, 539, 556, 587, 594, 606, 623, 626, 665], "q = (1/2, 0, 1/2)": [58, 58, 76, 79, 134, 134, 138, 139, 140, 145, 147, 148, 154, 155, 171, 176, 179, 186, 207, 213, 224, 534, 538, 557, 587, 594, 606, 623, 626, 665]}, "dispersion_cm-1": {"(ζ, 0, 0)": {"ζ = 0": [0, 0, 0, 49, 49, 75, 82, 82, 108, 108, 109, 109, 125, 133, 133, 142, 142, 172, 189, 227, 228, 493, 540, 572, 572, 585, 585, 587, 587, 623], "ζ = 3/4": [66, 80, 80, 87, 103, 106, 109, 117, 123, 124, 128, 140, 146, 150, 151, 156, 171, 176, 198, 216, 221, 524, 545, 576, 578, 590, 595, 597, 599, 621], "ζ = 3/2": [57, 58, 76, 79, 134, 135, 136, 141, 142, 144, 145, 149, 154, 154, 171, 171, 186, 187, 200, 219, 221, 533, 539, 556, 587, 594, 606, 623, 626, 665]}, "(ζ, ζ, 0)": {"ζ = 0": [0, 0, 0, 49, 49, 75, 82, 82, 108, 108, 109, 109, 125, 133, 133, 142, 142, 172, 189, 227, 228, 493, 540, 572, 572, 585, 585, 587, 587, 623], "ζ = 1/3*": [75, 75, 83, 85, 139, 142, 145, 148, 150, 151, 159, 162, 162, 165, 167, 183, 187, 192, 192, 210, 211, 536, 549, 550, 609, 624, 624, 627, 627, 640], "ζ = 1/2": [57, 58, 76, 79, 134, 135, 136, 141, 142, 144, 145, 149, 154, 154, 171, 171, 186, 187, 200, 219, 221, 533, 539, 556, 587, 594, 606, 623, 626, 665]}, "(0, 0, ζ)": {"ζ = 0": [0, 0, 0, 49, 49, 75, 82, 82, 108, 108, 109, 109, 125, 133, 133, 142, 142, 172, 189, 227, 228, 493, 540, 572, 572, 585, 585, 587, 587, 623], "ζ = 3/4*": [16, 16, 25, 43, 43, 67, 85, 85, 104, 104, 112, 112, 130, 133, 133, 142, 142, 168, 194, 220, 233, 495, 540, 572, 572, 585, 585, 588, 588, 623], "ζ = 3/2": [29, 29, 33, 33, 45, 51, 89, 89, 101, 101, 113, 113, 133, 133, 134, 142, 142, 164, 200, 215, 235, 497, 539, 572, 572, 585, 585, 588, 588, 622]}}, "density_of_states": {"bin_width_cm-1": 40, "percent_of_modes": [0, 8, 12, 27, 15, 7, 0, 0, 0, 0, 0, 0, 1, 8, 9, 11, 2]}, "mean_frequency_cm-1": 275, "mean_frequency_by_element_cm-1": {"Hf": 150, "Ga": 127, "C": 581}, "debye_temperature_of_the_mean_frequency_K": 527, "widest_gap_cm-1": 258, "branch_groups": [{"branches": 21, "range_cm-1": [0, 235], "kinetic_energy_percent": {"Hf": 71, "Ga": 29}}, {"branches": 9, "range_cm-1": [493, 665], "kinetic_energy_percent": {"C": 99}}], "zero_point_energy_meV_per_atom": 51.1, "vibrational_free_energy_meV_per_atom": {"50 K": 51, "100 K": 48, "200 K": 33, "298 K": 8, "600 K": -104, "1000 K": -310}, "vibrational_entropy_J_per_K_mol_atoms": {"50 K": 2.6, "100 K": 9.1, "200 K": 19.7, "298 K": 27.4, "600 K": 43.1, "1000 K": 55.4}, "isochoric_heat_capacity_J_per_K_mol_atoms": {"50 K": 5.9, "100 K": 12.5, "200 K": 18.0, "298 K": 20.7, "600 K": 23.6, "1000 K": 24.4}, "isochoric_specific_heat_at_298_K_J_per_g_K": 0.194, "mean_on_site_force_constant_N_per_m": {"Hf": 265, "Ga": 80, "C": 242}, "rms_displacement_along_one_axis_at_298_K_Å": {"Hf": 0.052, "Ga": 0.106, "C": 0.061}, "rms_displacement_along_one_axis_at_0_K_Å": {"Hf": 0.027, "Ga": 0.048, "C": 0.051}, "rms_displacement_by_axis_at_298_K_Å": {"Hf": {"c": 0.054, "perpendicular to c": 0.051}, "Ga": {"c": 0.059, "perpendicular to c": 0.122}, "C": {"c": 0.066, "perpendicular to c": 0.059}}}, "structure": {"cell": {"a": 3.287, "c": 49.672}, "sites": [["Hf", "3a", 0, 0, 0], ["Hf", "6c", 0, 0, 0.1918], ["Hf", "6c", 0, 0, 0.2819], ["Ga", "6c", 0, 0, 0.0967], ["C", "3b", 0, 0, 0.5], ["C", "6c", 0, 0, 0.3613]], "relaxed_in": "r²SCAN", "starting_structure": "a calculated one, made by putting other elements into a structure from the Materials Project or the Crystallography Open Database and relaxing it with the learned potential PET-OMat"}, "ground_state": {"method": "r²SCAN", "program": "dft", "energy_above_hull_meV_per_atom": 9, "magnetic_order": "none"}, "notes_on_the_results": {"notes": ["The zone's boundary is listed only where a wave doubles the cell. The softest mode there has 89% of its kinetic energy on Hf, and moves the atoms mostly perpendicular to c."]}, "run_times": {"this_property": ["r²SCAN single point (10 atoms, 800 k-points): 51 s on 4 vCPUs (Intel Xeon).", "r²SCAN single point, 75 runs: from 30 s (10 atoms, 800 k-points) to 9.6 min (40 atoms, 200 k-points) on 16 vCPUs, summing to 3.9 h.", "phonopy, phonon spectrum and thermal properties from given force constants (10 atoms): 3 s on 4 vCPUs (Intel Xeon).", "phonopy, phonon density of states from given force constants (10 atoms): 2 s on 4 vCPUs (Intel Xeon).", "phonopy, phonon dispersion from given force constants (10 atoms): 2 s on 4 vCPUs (Intel Xeon).", "Together these used 62 vCPU-hours."]}}